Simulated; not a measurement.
{"formula": "Mo2NCl7", "space_group": "P-1", "property": "band gap", "method": {"name": "HSE06, without phonons or spin–orbit coupling", "program": "dft", "known_error": "In our one test on a magnet of a 4d or 5d metal HSE06's gap was about 2 eV wider than the measured one, and in 44 magnetic insulators of 3d metals it missed by 0.7 eV on average."}, "notes": ["An atomic sphere holds only a third to three quarters of a 4d or 5d ion's spin.", "Coordinates of k are in the reciprocal axes of the conventional cell.", "The remaining notes are on the crystal's structure and ground state.", "r²SCAN+U+rVV10 can choose the wrong magnetic order, or give one to a crystal that really has none."], "caution": "The crystal's structure or ground state is in some doubt; see the notes after the results.", "values": {"band_gap_eV": 1.45, "gap_type": "direct", "valence_top_at": "Γ", "conduction_bottom_at": "Γ", "least_direct_gap_eV": 1.45, "sizes_of_the_largest_moments_within_atomic_spheres_μB": {"Mo": 0.88, "N": 0.23}}, "structure": {"cell": {"a": 9.055, "b": 10.03, "c": 12.803, "alpha": 101.59, "beta": 110.77, "gamma": 99.58}, "sites": [["Mo", "2i", 0.0287, 0.4249, 0.2313], ["Mo", "2i", 0.1318, 0.9265, 0.8323], ["Mo", "2i", 0.3562, 0.0702, 0.6745], ["Mo", "2i", 0.4494, 0.5687, 0.2699], ["N", "2i", 0.2535, 0.0044, 0.7502], ["N", "2i", 0.2514, 0.5027, 0.2506], ["Cl", "2i", 0.0331, 0.9247, 0.1924], ["Cl", "2i", 0.0213, 0.2232, 0.0811], ["Cl", "2i", 0.0567, 0.5736, 0.4001], ["Cl", "2i", 0.0844, 0.4589, 0.8981], ["Cl", "2i", 0.0958, 0.2493, 0.347], ["Cl", "2i", 0.1758, 0.956, 0.4907], ["Cl", "2i", 0.2528, 0.7251, 0.8103], ["Cl", "2i", 0.2481, 0.2748, 0.6845], ["Cl", "2i", 0.327, 1.0434, 1.0118], ["Cl", "2i", 0.4047, 0.7493, 0.1562], ["Cl", "2i", 0.422, 0.5461, 0.6055], ["Cl", "2i", 0.4487, 0.4335, 0.1047], ["Cl", "2i", 0.4641, 0.0652, 0.3106], ["Cl", "2i", 0.4823, 0.7729, 0.4213]], "relaxed_in": "r²SCAN+U+rVV10 (U = 2.7 eV on Mo)", "starting_structure": "a measured one from the Crystallography Open Database"}, "ground_state": {"method": "r²SCAN+U+rVV10", "program": "dft", "energy_above_hull_meV_per_atom": 229, "band_gap_eV": 1.1, "magnetic_order": "ferromagnetic"}, "notes_on_the_results": {"notes": ["Both edges belong to the majority spin.", "The valence bands are as high at the zone-boundary point k = (−0.5, 0.5, 0.5), to within 0.01 eV.", "The remaining notes are on the crystal's structure and ground state.", "The crystal's relaxation moved far from the starting structure.", "A U works against bonds between atoms of Mo or W, and favours moments in their place. In this crystal, atoms of Mo or W have moments, and their polyhedra share edges or faces. Not all such neighbours really bond. But if these do, their moments, their couplings and the gap may be false, and a form with shorter bonds may be more stable.", "The gap in r²SCAN+U+rVV10 may be too narrow, but a U on Mo or W can also open a gap in a crystal that is really a metal."]}, "run_times": {"this_property": ["HSE06 single point with band energies, 2 runs (40 atoms, 6 k-points, bands at 7 k-points, spin-polarised): 1.7 to 1.8 min each on 32 vCPUs (AMD EPYC).", "PBEsol+U single point, 2 runs (40 atoms, 4 k-points, spin-polarised): 26 to 28 s each on 4 vCPUs (AMD EPYC).", "PBEsol+U search for the lowest filling of the orbitals (40 atoms, 4 k-points, spin-polarised, light settings): 5.2 min on 4 vCPUs (AMD EPYC).", "Together these used 2.2 vCPU-hours."]}}